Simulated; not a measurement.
{"formula": "Y5SeS4", "space_group": "C2/m", "property": "Bader charges", "method": {"name": "r²SCAN, with Bader's analysis of the density", "program": "our DFT code", "known_error": "In our tests on over 100 crystals, our DFT code's and VASP's mean charges of an element differed by 0.01 e in the median, and by about 0.3 e at most, in perchlorates, where our DFT code's match a calculation with all the electrons."}, "notes": ["Sites are numbered by element in the order of the structure's list, and are given only where an element's atoms differ by 0.05 e or more.", "A Bader charge is not an oxidation state: in a salt it's usually smaller, and in an alloy it also counts how the atoms share the space.", "Our own script averages the atoms' charges, and gives any maximum of the density on a bond between two like atoms of a non-metal or metalloid to those atoms.", "Electrons between the atoms, as in an electride, count as an atom's unless the density has a maximum there."], "values": {"mean_charges_e": {"Y": 1.72, "Se": -1.58, "S": -1.75}, "charges_of_unlike_sites_e": {"S1": -1.78, "S2": -1.72}, "mean_basin_volumes_Å3": {"Y": 15.5, "Se": 30.4, "S": 27.2}}, "structure": {"cell": {"a": 13.079, "b": 3.938, "c": 9.663, "beta": 119.55}, "sites": [["Y", "2a", 0, 0, 0], ["Y", "4i", 0.2064, 0, 0.8081], ["Y", "4i", 0.3915, 0, 0.6049], ["Se", "2c", 0, 0, 0.5], ["S", "4i", 0.2022, 0, 0.2967], ["S", "4i", 0.4028, 0, 0.104]], "relaxed_in": "r²SCAN", "starting_structure": "a calculated one from the Alexandria database"}, "ground_state": {"method": "r²SCAN", "program": "our DFT code", "energy_above_hull_meV_per_atom": 11, "magnetic_order": "none"}, "run_times": {"this_property": ["Our DFT code, r²SCAN single point with Bader charges (10 atoms, 432 k-points): 11 s on 16 vCPUs (AMD EPYC)."]}}